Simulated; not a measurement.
{"formula": "Pr6Fe13Au", "space_group": "I4/mcm", "property": "Bader charges", "method": {"name": "r²SCAN, with Bader's analysis of the density", "program": "our DFT code", "known_error": "In our tests on ten compounds of lanthanides with 4f in the core, our DFT code's charge on the lanthanide was 0.03 to 0.08 e higher than VASP's, and no other element's differed by more."}, "notes": ["Sites are numbered by element in the order of the structure's list, and are given only where an element's atoms differ by 0.05 e or more.", "A Bader charge is not an oxidation state: in a salt it's usually smaller, and in an alloy it also counts how the atoms share the space.", "Our own script averages the atoms' charges, and gives any maximum of the density on a bond between two like atoms of a non-metal or metalloid to those atoms.", "Electrons between the atoms, as in an electride, count as an atom's unless the density has a maximum there.", "The values leave out spin–orbit coupling.", "The remaining notes are on the crystal's structure and ground state.", "Pr is calculated as trivalent, with its 4f electrons held in the core, so their moment and levels are left out. Its PAW file is pslibrary's, regenerated with an added f projector that was set by agreement with VASP.", "r²SCAN puts the magnetic metals Cr, Fe and Co too low in energy beside many of their compounds, so one that has been made can seem unstable, most of all where that element is among its competing phases.", "r²SCAN can give a metal moments that are too large, or that the real one lacks, and can choose the wrong order."], "caution": "The crystal's structure or ground state is in some doubt; see the notes after the results.", "structure": {"cell": {"a": 8.142, "c": 23.02}, "sites": [["Pr", "8f", 0, 0, 0.1117], ["Pr", "16l", 0.1613, 0.6613, 0.19], ["Fe", "4d", 0, 0.5, 0], ["Fe", "16k", 0.0678, 0.207, 0], ["Fe", "16l", 0.115, 0.615, 0.4067], ["Fe", "16l", 0.1774, 0.6774, 0.0589], ["Au", "4a", 0, 0, 0.25]], "relaxed_in": "r²SCAN", "starting_structure": "a calculated one from the Materials Project"}, "values": {"mean_charges_e": {"Pr": 1.02, "Fe": -0.32, "Au": -2.01}, "charges_of_unlike_sites_e": {"Pr1": 1.26, "Pr2": 0.9, "Fe1": -0.16, "Fe2": -0.15, "Fe3": -0.52, "Fe4": -0.31}, "mean_basin_volumes_Å3": {"Pr": 25.1, "Fe": 15.0, "Au": 36.2}}, "ground_state": {"method": "r²SCAN", "program": "our DFT code", "energy_above_hull_meV_per_atom": 38, "magnetic_order_without_4f_moments": "antiferromagnetic", "kind_of_order_is_decided_in_this_method": false}, "notes_on_the_results": {"notes": ["The remaining notes are on the crystal's structure and ground state.", "The magnetic order is undecided, since the lowest states are too close to rank with confidence."]}, "run_times": {"this_property": ["Our DFT code, r²SCAN single point with Bader charges (80 atoms, 72 k-points, spin-polarised): 73 min on 16 vCPUs (Intel Xeon)."]}}